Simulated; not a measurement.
{"formula": "BaPd2Pt", "space_group": "R-3m", "property": "electric field gradients and quadrupole couplings", "method": {"name": "r²SCAN", "program": "our DFT code", "known_error": "These runs use's own PAW data, which differ from the ground state's."}, "notes": ["The gradients are for atoms at rest. Vzz is the tensor's principal value of largest size. A coupling is the size of eQVzz/h, for the isotope's tabulated quadrupole moment Q (Stone, IAEA, INDC(NDS)-0833, 2021). A site's number counts its element's sites in the structure's order.", "Spin–orbit coupling is left out, which can move the gradients at and beside Pt. In our tests it moved some heavy elements' by next to nothing, and Bi's in Bi₂Se₃ by over half."], "caution": "Some of these results are doubtful; see the notes after them.", "values": {"sites": {"Ba1": {"Vzz_1e21_V_per_m2": 18.5, "asymmetry": 0.0, "isotope": "137Ba", "quadrupole_coupling_size_MHz": 106, "highest_NQR_line_MHz": 52.8}, "Ba2": {"Vzz_1e21_V_per_m2": 2.99, "asymmetry": 0.0, "isotope": "137Ba", "quadrupole_coupling_size_MHz": 17.1, "highest_NQR_line_MHz": 8.54}, "Pd": {"Vzz_1e21_V_per_m2": -8.37, "asymmetry": 0.05, "isotope": "105Pd", "quadrupole_coupling_size_MHz": 134, "highest_NQR_line_MHz": 40.1}, "Pt1": {"Vzz_1e21_V_per_m2": -29.9, "asymmetry": 0.0, "Vzz_axis": "along c"}, "Pt2": {"Vzz_1e21_V_per_m2": -10.6, "asymmetry": 0.0, "Vzz_axis": "along c"}}}, "structure": {"cell": {"a": 5.645, "c": 26.652}, "sites": [["Ba", "3a", 0, 0, 0], ["Ba", "6c", 0, 0, 0.1393], ["Pd", "18h", 0.1669, 0.8331, 0.4144], ["Pt", "3b", 0, 0, 0.5], ["Pt", "6c", 0, 0, 0.332]], "relaxed_in": "r²SCAN", "starting_structure": "a calculated one from the Alexandria database"}, "ground_state": {"method": "r²SCAN", "program": "our DFT code", "energy_above_hull_meV_per_atom": 50, "magnetic_order": "none"}, "notes_on_the_results": {"notes": ["By Löwdin's projections in our DFT code, Pt1's d orbitals hold 9.08 electrons, and dxy + dx²−y² − (dxz + dyz)/2 − dz² is +0.15, with z along the axis of Vzz; Pt2's d orbitals hold 9.07 electrons, and dxy + dx²−y² − (dxz + dyz)/2 − dz² is +0.23, with z along the axis of Vzz. These counts move charge from anions to cations, so they compare only between sites with like neighbours, and to about 0.03 electron. A positive imbalance makes Vzz more positive, but uneven p orbitals, which aren't counted, often outweigh it.", "The gradient at Pd, Pt1 and Pt2 is what is left of large parts that cancel. In our repeats of gradients over 0.3 × 10²¹ V/m² that passed our other checks, our DFT code's and VASP's sizes differed by over a quarter at 3 of 36 sites of Pd.", "At Ba1, Ba2 and Pd, a coarser mesh of k-points may change the gradient by up to a quarter, or by 0.04 × 10²¹ V/m² where it is small.", "We haven't compared a gradient at Pt1 and Pt2 with measurement, so the known error doesn't cover it."]}, "run_times": {"this_property": ["Our DFT code, r²SCAN single point with electric field gradients (12 atoms, 864 k-points): 2.0 min on 4 vCPUs (Intel Xeon).", "Our DFT code, r²SCAN single point with electric field gradients on a coarser k-mesh as a check (12 atoms, 392 k-points): 41 s on 4 vCPUs (Intel Xeon).", "Our DFT code, r²SCAN single point (12 atoms, 392 k-points): 49 s on 4 vCPUs (Intel Xeon).", "Together these used 14 vCPU-minutes."]}}